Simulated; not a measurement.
{"material": "amorphous Si₅₇Sr₂₂Zr₁₅Al₆ oxide", "nominal_atomic_percent": {"Al": 2.18, "O": 63.64, "Si": 20.73, "Sr": 8.0, "Zr": 5.45}, "how_its_cells_were_made": "The learned potential PET-MAD-S 1.6 cooled 6 melts of about 100 atoms (starting temperature 4000 to 4200 K) at 89 to 92 K/ps, with its pressure corrected to DFT's, to 45% of their starting temperature, and then to 300 K in a few ps. VASP, in r²SCAN+rVV10 without spin, then relaxed each glass's atoms and volume at 0 K. Springs kept the hot anions from pairing. So fast a quench leaves more disorder than a real glass has, and the composition may really crystallise or unmix.", "cell": "Number 4 of 6. One cell's values scatter about the glass's.", "atoms_in_the_cell": {"Al": 2, "O": 63, "Si": 21, "Sr": 8, "Zr": 5}, "structure": {"method": "A learned potential's quench, last relaxed in r²SCAN+rVV10 by our DFT code.", "cubic_cell_side_angstrom": 11.303, "positions_angstrom": {"Al": [[3.1, 1.25, 4.51], [7.16, 10.16, 0.45]], "O": [[6.94, 9.17, 6.41], [6.6, 3.67, 5.69], [10.58, 9.14, 2.15], [4.15, 2.0, 8.29], [9.38, 0.01, 8.16], [6.15, 0.24, 0.62], [0.46, 9.7, 10.1], [2.41, 11.3, 5.82], [4.23, 2.16, 5.52], [1.02, 10.12, 3.86], [10.47, 0.35, 2.84], [10.12, 5.83, 3.76], [3.15, 8.82, 2.51], [3.05, 6.69, 3.9], [0.19, 5.94, 9.58], [6.7, 10.95, 8.46], [8.63, 8.67, 4.13], [9.02, 4.83, 1.57], [2.93, 9.66, 10.99], [8.03, 6.73, 9.15], [6.07, 2.01, 2.81], [11.12, 3.3, 8.9], [9.72, 5.33, 7.8], [5.38, 8.15, 3.97], [7.9, 1.59, 9.73], [8.08, 9.88, 1.85], [8.49, 7.0, 6.38], [10.02, 8.05, 8.25], [2.49, 4.84, 10.3], [3.17, 6.88, 7.92], [6.3, 8.74, 11.23], [8.73, 2.27, 4.42], [11.12, 3.33, 5.6], [1.87, 0.68, 10.31], [5.93, 6.22, 6.07], [1.7, 1.76, 3.68], [4.87, 7.05, 1.46], [7.5, 5.96, 3.55], [8.88, 7.37, 1.79], [3.13, 4.51, 2.32], [3.28, 8.9, 5.21], [8.33, 10.39, 10.44], [11.13, 0.47, 5.6], [8.14, 4.21, 9.99], [9.55, 2.69, 0.23], [6.91, 0.41, 5.93], [2.05, 4.54, 4.85], [10.95, 3.09, 2.42], [5.89, 5.14, 8.94], [4.69, 10.5, 6.85], [4.65, 4.7, 4.35], [1.11, 10.77, 1.23], [4.26, 4.31, 6.96], [6.72, 6.05, 11.25], [6.88, 2.81, 0.53], [1.43, 6.92, 0.32], [4.35, 2.08, 0.73], [2.08, 2.79, 6.83], [4.38, 7.12, 10.38], [0.59, 9.47, 6.45], [0.91, 5.12, 7.21], [0.23, 4.5, 0.45], [4.26, 11.23, 4.21]], "Si": [[7.18, 5.48, 9.77], [11.13, 4.78, 8.42], [3.77, 8.13, 3.84], [8.95, 6.01, 2.74], [6.33, 10.57, 6.91], [3.73, 2.71, 6.97], [1.2, 3.97, 6.08], [3.12, 5.09, 3.79], [8.13, 2.79, 10.77], [9.01, 8.82, 2.58], [1.52, 10.55, 10.95], [10.23, 3.81, 1.2], [5.82, 1.71, 1.22], [5.38, 4.76, 5.81], [0.92, 10.6, 5.4], [3.8, 10.38, 5.5], [1.13, 5.52, 10.86], [9.05, 6.84, 7.87], [0.17, 10.45, 2.51], [5.67, 7.3, 0.08], [8.16, 0.08, 9.16]], "Sr": [[9.84, 8.41, 10.72], [2.04, 2.58, 1.27], [9.45, 9.67, 6.35], [4.35, 0.46, 10.0], [0.3, 1.12, 8.29], [1.19, 8.09, 8.21], [9.01, 4.65, 5.48], [5.73, 4.75, 2.05]], "Zr": [[3.89, 5.58, 8.94], [3.09, 7.96, 0.75], [10.82, 1.91, 4.05], [6.83, 1.93, 4.69], [6.98, 7.6, 5.01]]}}, "density": {"method": "The volume that VASP's r²SCAN+rVV10 gave after the learned potential's quench.", "known_error": "It was 4% from the measured density (root mean square) in 45 oxide glasses and dense films.", "g_per_cm3": 3.23}, "thermal_conductivity": {"method": "Calculated by the harmonic theory of Allen and Feldman, in r²SCAN+rVV10 without spin, by our plane-wave PAW DFT code. That relaxed the cell's atoms again at its volume, to 0.003 eV/Å, and found its force constants by perturbation theory, at 500 eV and Γ. They were interpolated to 4×4×4 wavevectors, with the long-ranged forces of the Born charges. A mode's diffusivity sums its couplings to the others by the heat flux, and we gave that sum's delta function a Gaussian's standard deviation of 1.3 meV, which is four spacings of the lower half of the modes. The modes have Bose–Einstein statistics, and the structure is frozen at every temperature. Anharmonicity, the long free paths of sound waves, any electrons' heat and a film's interfaces are left out.", "known_error": "It usually reads low, and it failed its check on films. For about 55 bulk oxide glasses at room temperature, it gave a median 0.8 of the measured value, and 0.65 to 1.1 for eight in ten. About a quarter of those were measured as diffusivities, which we multiplied by our own heat capacities. For 19 oxide and nitride films the median was 0.8 too, but that range was 0.5 to 1.6, and it predicted the changes between one laboratory's films no better than assuming none. In–Zn and In–Ga–Zn oxides read 0.45 to 0.75, and no oxide of Hf or Zr could be checked. Other temperatures are nearly unchecked, and the cold values can be much lower still, as Si₃N₄'s was at 100 K.", "at_300_k_w_per_m_k": 0.646, "along_x_y_and_z_at_300_k_w_per_m_k": [0.654, 0.683, 0.6], "by_temperature_w_per_m_k": {"100 K": 0.367, "150 K": 0.478, "200 K": 0.552, "250 K": 0.606, "300 K": 0.646, "400 K": 0.702, "500 K": 0.737, "600 K": 0.761}}, "dielectric_response": {"method": "Perturbation theory in r²SCAN+rVV10 by our DFT code, on a shifted 2×2×2 mesh, with the ions' part from the harmonic modes at Γ. One soft mode can dominate that part in a cell.", "known_error": "These weren't themselves checked against measurements. In 356 oxide cells both constants were a median 2% above those of a method in VASP, whose static constant erred by about 25% against measured oxides. That one was 1.6 to 1.8 times too high for five of nine films with much La or Zr, and only 0.4 to 0.6 of the four highest measured constants, those of Nb₂O₅, SrTa₂O₆, LaLuO₃ and a bismuth borate.", "electronic_dielectric_constant": 2.66, "static_dielectric_constant": 8.02, "mean_born_charges_e": {"Al": 2.65, "O": -1.82, "Si": 3.22, "Sr": 2.45, "Zr": 4.45}}, "run_times": ["r²SCAN+rVV10 relaxation, perturbation theory with a field and Allen–Feldman sums in our DFT code (99 atoms): 531 s on 16 vCPUs (AMD EPYC)."]}